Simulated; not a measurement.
{"fragment": "CH3C(CH)NCCHN", "formula": "C5H5N2", "face": "CoSi₂(110)", "about": "Part of a network of reactions for the thermal atomic layer deposition of CoSi2 on itself. The slab was cut from the crystal at rev-vdW-DF2's lattice (a = 5.349 Å), and is 7.6 Å thick, with its lowest 60% of atoms held and Co and Si outermost. In rev-vdW-DF2 its surface energy is 16% above that of the lowest face that was tried, (111), at chemical potentials midway between those of the film's equilibria with its two neighbouring solids. In rev-vdW-DF2's tests of this slab with Cl, CO and an adatom, a finer k-mesh than the energies' moved an energy of adsorption by up to 0.03 eV (1.8%), a wider cell (where the site was the same) by 0.02 eV (1.3%), and more held layers by 0.03 eV (1.8%), where the percentages are of those energies' mean size.", "method": "Plane-wave PAW DFT. rev-vdW-DF2 made the structures and vibrations, from starts that learned potentials proposed, and r²SCAN+rVV10, optB88-vdW and RPBE are single points on those structures. optB88-vdW is close kin to rev-vdW-DF2, so their agreement shows little, and RPBE has no dispersion, so it binds large fragments too weakly. A star marks what is adsorbed. Each fragment is alone in its cell on a clean face, where a film that grows is crowded and rough. Energies are electronic, with no zero-point energy unless they say so. The slab is Co30Si60, with its lowest 54 atoms held, in a cell of 1.21 nm² by 25 Å, with a dipole correction. Its k-mesh is 2×2 shifted for structures and 3×3 shifted for energies, which are extrapolated from a Gaussian smearing of 0.2 eV. Each energy had a search for lower electronic states. rev-vdW-DF2's also tested for a magnet, and the other methods have spin only where it found one. Free molecules and solids were relaxed in rev-vdW-DF2 too, in cells and meshes of their own, and each method has one cutoff for them and the slab. Atoms count as bonded within 1.22 times the sum of their covalent radii plus 0.1 Å, and hollows of different stacking aren't told apart. Wavenumbers are with the slab held still, so by the reduced mass the stretch of a bond to one of its atoms is too low, by up to about half where that atom is much the lighter.", "search": "The learned potential PET-MAD relaxed 112 starts, which were made by docking it at random sites. It then tried 96 changes to the lowest. Another learned potential relaxed 144 more starts. DFT relaxed 5 of the proposed structures.", "known_errors": ["Against 9 binding energies of H, O and small molecules on Ru, Rh and Ir, derived from measurements, the mean absolute error was 0.33 eV (29% of the mean size) in rev-vdW-DF2, 0.49 (43%) in r²SCAN+rVV10, 0.33 (29%) in optB88-vdW and 0.29 (25%) in RPBE. In rev-vdW-DF2, all of them were too strong. RPBE's error is mostly that of NH₃ and two alkanes, which it binds too weakly or not at all. In rev-vdW-DF2, 7 differences between them of over 0.2 eV (0.61 on average) were 25% off, and 100% had the right sign. So rev-vdW-DF2 missed our pass mark (0.2 eV and 25%, with differences under 50% off and 85% right in sign). Trends between faces are barely tested. No measured case had a halogen, a precursor or a large ligand, or was on Mo or a compound.", "A random 75 early fragments were searched again, about three times as hard and from another seed. In rev-vdW-DF2 that found a state over 0.1 eV lower (3% of a mean formation energy) in 6 of them, by at most 0.8 eV. The larger ones among them had had about 50 to 65 starts on PET-MAD, where later ones have 112."], "first_starts_that_became_something_else_on_PET-MAD": {"CH3C(CH)NCCN* + H*": 5, "CH3C(CH)NC* + HCN*": 2, "cyclo[C(CH3)CHN(CCHN)]*": 1, "CH3C(C)NCCHN* + H*": 1, "others": 6}, "formation_energy_eV": {"reaction": "5 CH4(g) + 2 NH3(g) → CH3C(CH)NCCHN* + 10.5 H2(g)", "rev-vdW-DF2": 5.64, "r²SCAN+rVV10": 6.3, "optB88-vdW": 5.57, "RPBE": 7.81, "range": "2.24 eV, 35% of their mean size (0.73 eV without RPBE)", "signs": "agree"}, "in_rev-vdW-DF2": {"bonded": "C to 1 Co and 1 Si (×2); N to 2 Si", "bonds_to_the_slab_Å": {"C1–Si(s)": [1.89], "C1–Co(s)": [2.03], "C9–Co(s)": [2.0], "C9–Si(s)": [2.04], "N12–Si(s)": [1.81, 1.85]}, "own_bonds_Å": {"C1–C3": 1.48, "C3–C4": 1.5, "C3–N8": 1.3, "N8–C9": 1.4, "C9–C10": 1.44, "C10–N12": 1.33}, "bader_charge_e": -2.57, "bader_charges_e": {"C1": -0.85, "C3": 0.62, "C4": 0.02, "N8": -1.09, "C9": -0.23, "C10": 0.53, "N12": -1.76}, "work_function_eV": {"clean": 5.09, "with_it": 4.81}, "d_band_centre_of_the_bonded_atoms_when_clean_eV": -1.17, "largest_move_of_a_slab_atom_Å": 0.23, "wavenumbers_cm-1": "75 120 138 186 241 251 304 372 394 421 465 511 538 613 654 719 780 812 892 961 1003 1040 1116 1186 1241 1261 1352 1375 1416 1424 1541 2935 2982 2986 3004 3048", "poses_and_their_eV_above_it_on_the_structures_mesh": [["C to 1 Co and 1 Si (×2); N to 2 Si", 0.0], ["C to 1 Co and 1 Si (×2); N to 1 Si; C to 1 Co; N to 1 Co and 1 Si", 0.13], ["C to 1 Co and 1 Si (×2); N to 1 Si; C to 1 Co; N to 1 Co and 1 Si", 0.17], ["C to 1 Co and 1 Si (×2); N to 2 Si", 0.26], ["C to 1 Co and 1 Si (×2); N to 1 Co and 1 Si", 0.45]], "structure_Å": "C1 0.00 0.00 1.47; H2 -1.08 0.04 1.67; C3 0.86 -0.18 2.66; C4 0.38 -1.03 3.80; H5 0.24 -2.07 3.46; H6 1.11 -1.01 4.62; H7 -0.60 -0.67 4.16; N8 2.04 0.36 2.69; C9 2.33 1.12 1.55; C10 3.23 2.23 1.73; H11 4.04 2.17 2.47; N12 3.07 3.34 1.01; Co(s) 0.90 1.24 0.14; Si(s) 0.46 -1.11 0.02; Si(s) 2.88 -0.12 0.02; Si(s) 1.64 3.37 -0.10; Si(s) 4.31 4.24 -0.02"}, "run_times": ["a search for a fragment's poses with the learned potential PET-MAD (102 atoms): 900 s on 16 vCPUs (Intel Xeon).", "relaxations with a learned potential, and not DFT (102 atoms): 36 s on one shared H100.", "rev-vdW-DF2 relaxation of a slab, 6 runs (90 to 102 atoms): 25 to 173 s each on 16 vCPUs (AMD EPYC, Intel Xeon).", "rev-vdW-DF2 single point on a slab, with a search for lower electronic states, 3 runs (90 to 102 atoms): 59 to 470 s each on 16 vCPUs (AMD EPYC, Intel Xeon).", "r²SCAN+rVV10 single point on a slab, with a search for lower electronic states, 2 runs (90 to 102 atoms): 132 to 310 s each on 16 vCPUs (AMD EPYC, Intel Xeon).", "optB88-vdW single point on a slab, with a search for lower electronic states, 2 runs (90 to 102 atoms): 67 to 154 s each on 16 vCPUs (AMD EPYC, Intel Xeon).", "RPBE single point on a slab, with a search for lower electronic states, 2 runs (90 to 102 atoms): 38 to 160 s each on 16 vCPUs (AMD EPYC, Intel Xeon).", "rev-vdW-DF2 force constants of an adsorbate by finite differences in the DFT code, 2 runs (102 atoms): 485 to 1,922 s each on 16 vCPUs (AMD EPYC, Intel Xeon)."]}